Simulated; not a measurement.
{"subject": "A step of wet etching: the Sc–N bond of ScF₂(H₂O)–NHSc(OH)₂(H₂O), attacked in water by HCl, with 3 further water molecules", "context": "The cluster is a free molecule that stands for one site of ScN, with no lattice to hold it. A metal starts with at most four neighbours here, fewer than it has in many solids, and so may react far more easily than its film. Its levels include its uptake of water, which is taken to be fast, so they aren't like for like with a nonmetal's. It can take up only the case's own few waters, which it shares with any second metal, so it may still have too few. The etchant is met in hydrochloric acid and the SC-2 clean. Clusters and etchants are crossed systematically, so this needn't be a workable etch, and one step's rate isn't a film's etch rate.", "cluster_smiles": "[OH][Sc]([OH])(<-[OH2])[NH:2][Sc:1](<-[OH2])([F])[F]", "etchant_smiles": "[ClH:3]", "numbered_atoms": "1 is the centre, 2 leaves it, and 3 or an atom like it attacks. Protons on N, O, S and halogens are free to move, so the names are of the starting forms.", "total_charge": 0, "method": {"search": "A learned potential (OrbMol-v2), with a correction for the solvent that we fitted to DFT, searched at random for the complexes, intermediates and saddles, with protons passing directly or by way of the other molecules. It kept only paths on which the named etchant breaks the named bond, though a water may bind the centre too, and which leave the cluster's other bonds whole. So an attack by another of the molecules, on another bond or on a capping group may be faster. It also left out structures with a further bridge to a metal, which can be much lower. Most of that search ran on a quicker network that we taught to copy the potential, which then refined the lowest. A second search tried more of the waters on each metal, and other ways of sharing them and their protons, at the minima and saddles of the likelier paths, and a third did so again at those that then seemed to decide the barrier. DFT converged those that seemed clearly lower, and ωB97M-V chose among them. B3LYP-D4 binds each of a metal's ligands about 10 kJ/mol more weakly than ωB97M-V. That, and its liking for H₃O⁺, were then allowed for in choosing those forms, the paths and the side wells. All structures are closed shells, so no path by way of radicals, or of the solid's own electrons and holes, was searched.", "structures_and_vibrations": "B3LYP-D4 in PySCF, in a C-PCM continuum of water with SMD's radii (but at least 2 Å for metals), then converged the lowest candidates, followed each saddle downhill to both its ends by relaxations in short steps, and gave the vibrations, by differences of its forces. Its basis is def2-SVP on H to F, and def2-TZVP on heavier atoms without the main groups' f functions, with diffuse functions on N, chalcogens and halogens. Every structure, vibration and energy here is from DFT or beyond. ", "energies": "Final energies are single points by PySCF, in the def2-TZVPD basis with density fitting, in SMD's continuum of water at 25 °C, with SMD18's radii for Br and I and at least 2 Å for each metal. Elements past Kr have def2's scalar-relativistic core potentials, and there is no other relativity, no spin–orbit coupling and no counterpoise correction. The second continuum is C-PCM, with 1.2 times the van der Waals radii (1.32 Å for H, and at least 2.4 Å for metals) and no surface tensions. The values in a vacuum are on the same structures. There most ions with two or more negative charges don't bind their last electrons, which only the basis holds in. CCSD(T) is a composite estimate of its basis limit in a vacuum, with ωB97M-V's solvation energy added: Hartree–Fock in quadruple zeta, MP2's correlation extrapolated from triple and quadruple zeta (both by PySCF), and Psi4's DLPNO-CCSD(T) less its local MP2 in triple zeta, with its normal cut-offs, but for a tight one on pairs and looser ones on triples. The bases are jun-cc-pV(n+d)Z for H, B to F and Al to Cl, cc-pwCVnZ for the d block, and aug-cc-pwCVnZ less its highest diffuse shell for the heavier p block, with core potentials from Cu on. The d block's outer cores and the heavier p block's d shells are correlated, and other cores are frozen. On 14 small reactions of ours, the local approximation was 0.014 eV (0.6% of their mean size) from canonical CCSD(T) on average, and at most 0.04 eV (3%), and bound every complex a little too weakly. ωB97M-V was repeated in def2-QZVPPD, as a check of the basis. Psi4 repeated ωB97M-V as a second code, with PCMSolver's IEF-PCM on the same spheres, in the median of five tilings. It began from PySCF's orbitals in a small basis, and took from PySCF SMD's surface tensions and any core potentials' integrals.", "charges_and_bond_orders": "Charges, Wiberg's bond orders (both in intrinsic atomic orbitals) and frontier levels are ωB97M-V's in SMD. Atoms are numbered by their lines in that point's own structure, and angles are in degrees.", "free_energies": "A free energy adds to each method's energy the zero-point and thermal terms of a rigid rotor and harmonic oscillator, with Grimme's free-rotor entropy for soft modes, at 1 mol/L. Each state is the lowest arrangement that was found for it, with no symmetry number or entropy of conformers, so values are for one bond. Changes of conformer and of hydrogen bonds, the moves of protons away from an intermediate's centre or within the reactants' and products' complexes, and a metal's uptake of water are all taken to be fast.", "barriers_and_rates": "The barrier is the largest rise in free energy along the path, from the separate reactants, their complex, or any intermediate that is reached before that rise's top. B3LYP-D4, with estimated thermal terms, judges which minima off the path are so reached. But where such a minimum seemed deep enough to raise the barrier, and its way in lay within about 30 kJ/mol of that top, ωB97M-V at 25 °C settles it for all methods. Every method's barrier is along the path that is lowest by ωB97M-V, which needn't be its own lowest. Rates are Eyring's, with no tunnelling or recrossing. The continuum is that of pure water at 25 °C at every temperature, which is a rough stand-in for a hot or concentrated bath, and its own entropy is counted in the energy. Bringing molecules together costs a gas's entropy here, so a barrier from the separate reactants probably grows too fast with temperature, by roughly 15 kJ/mol in 100 K, and these rates give no reliable activation energy."}, "known_errors": "These calculations missed their check against measurements, in every method. On 31 measured rates of molecules in water, ωB97M-V's barriers are 13 kJ/mol (17%) off on average, which is over a hundredfold in rate. It orders 49 of 53 clearly different pairs of molecules' rates rightly, but its differences are about as far off as the measured ones are large. Against 19 etch rates of Si, Ge and their compounds, each taken as one site's barrier, it's 27 kJ/mol (30%) off, and orders only 16 of 21 clear pairs rightly, so it doesn't predict selectivities. Its 22 activation energies are 30 kJ/mol (51%) too low on average. No molecule tested an oxidation, fluoride's attack on Si, or any bond of Si or Ge but Si–O, and nothing tested HfO₂, ZrO₂, a low-k film or any III–V compound but AlN. For metals, ωB97M-V's barriers are 15 kJ/mol (29%) too low on average for eight exchanges on dissolved Al and Ga. Against nine etch rates of metals' oxides they are 44 (54%) too low, and order only 8 of 14 clear pairs rightly. In our own tests, three new searches in place of the one, with an earlier and less thorough way of following them up, moved 102 barriers by 4 kJ/mol (6%) on average, 13 of them by over 10, and by at most 26. Converging and vibrating the structures again in a triple-zeta basis on every atom moved 21 smaller cases' barriers by 1.2 kJ/mol (1.4%) on average, and by at most 4. The forces leave out the grid's response. Adding it, on a finer grid, moved 34 structures' free energies by 0.3 kJ/mol on average (0.4% of a typical barrier), and by at most 3.", "separate_reactants": {"about": "The zero of every level is the cluster alone at 1 mol/L, and the etchant together with its waters at 1 mol/L, each in the continuum. That leaves out the coming together of Cl⁻ and H₃O⁺ from a dilute bath, whose free energy is +22 kJ/mol by ωB97M-V at 1 mol/L, from three waters round each. The cluster's form has NH₂(Sc)(Sc) and OH(Sc) in place of the named form's NH(Sc)(Sc) and OH₂(Sc), since none was found that is clearly lower by ωB97M-V. Its metal has taken up no more water there, so the other levels include any that it then binds.", "cluster": {"centre": "Sc6", "centre's_charge": 1.55, "centre's_neighbours": [{"atoms": "Sc6–N5", "group": "NH₂(Sc), which leaves", "length_ang": 2.152, "bond_order": 0.49, "charge": -1.04, "hydrogen_bonds_accepted": 0}, {"atoms": "Sc6–O7", "group": "OH", "length_ang": 1.992, "bond_order": 0.63, "charge": -0.88, "hydrogen_bonds_accepted": 1, "angle_from_the_leaving_atom": 104}, {"atoms": "Sc6–F8", "group": "F", "length_ang": 1.918, "bond_order": 0.66, "charge": -0.62, "hydrogen_bonds_accepted": 0, "angle_from_the_leaving_atom": 110}, {"atoms": "Sc6–F9", "group": "F", "length_ang": 1.91, "bond_order": 0.67, "charge": -0.62, "hydrogen_bonds_accepted": 0, "angle_from_the_leaving_atom": 107}], "highest_filled_eV": -10.775, "lowest_empty_eV": 0.477}, "etchant_with_its_waters": {"molecules": "Cl⁻ + H₃O⁺ + 2 H₂O", "highest_filled_eV": -9.665}}, "mechanism": "binding first: the metal takes a new group, beside its waters or in place of one, and the bond breaks afterwards", "lowest_path_found": [{"point": "the reactants' complex", "molecules": "Sc₂H₁₄NO₇F₂⁺ + Cl⁻", "free_energy_at_25_C_kJ_per_mol": {"ωB97M-V": -133.1, "PBE0-D3(BJ)": -108.4, "r²SCAN-D4": -119.1, "LC-ωPBE-D3(BJ)": -120.4, "ωB97M-V in C-PCM": -156.0}, "energy_without_thermal_terms_by_ωB97M-V_kJ_per_mol": -207.0, "centre": "Sc6", "centre's_charge": 1.43, "centre's_neighbours": [{"atoms": "Sc6–N5", "group": "NH₂(Sc), which leaves", "length_ang": 2.201, "bond_order": 0.47, "charge": -1.01, "hydrogen_bonds_accepted": 0}, {"atoms": "Sc6–O7", "group": "OH₂", "length_ang": 2.237, "bond_order": 0.3, "charge": -0.72, "hydrogen_bonds_accepted": 0, "angle_from_the_leaving_atom": 88}, {"atoms": "Sc6–F8", "group": "F", "length_ang": 1.971, "bond_order": 0.56, "charge": -0.59, "hydrogen_bonds_accepted": 1, "angle_from_the_leaving_atom": 90}, {"atoms": "Sc6–F9", "group": "F", "length_ang": 1.929, "bond_order": 0.66, "charge": -0.61, "hydrogen_bonds_accepted": 0, "angle_from_the_leaving_atom": 100}, {"atoms": "Sc6–O11", "group": "OH₂", "length_ang": 2.226, "bond_order": 0.3, "charge": -0.76, "hydrogen_bonds_accepted": 0, "angle_from_the_leaving_atom": 93}, {"atoms": "Sc6–O13", "group": "OH₂", "length_ang": 2.255, "bond_order": 0.29, "charge": -0.7, "hydrogen_bonds_accepted": 0, "angle_from_the_leaving_atom": 172}]}, {"point": "saddle 1", "what": "Between the two ends of its descents, Sc6–Cl10 forms.", "unstable_mode_per_cm": "77i", "that_mode_mostly_changes": ["Sc6–Cl10"], "free_energy_at_25_C_kJ_per_mol": {"ωB97M-V": -113.9, "PBE0-D3(BJ)": -83.4, "r²SCAN-D4": -97.4, "LC-ωPBE-D3(BJ)": -100.9, "ωB97M-V in C-PCM": -139.6}, "energy_without_thermal_terms_by_ωB97M-V_kJ_per_mol": -183.8, "centre": "Sc6", "centre's_charge": 1.43, "centre's_neighbours": [{"atoms": "Sc6–N5", "group": "NH₂(Sc), which leaves", "length_ang": 2.194, "bond_order": 0.44, "charge": -1.03, "hydrogen_bonds_accepted": 0}, {"atoms": "Sc6–O7", "group": "OH₂", "length_ang": 2.227, "bond_order": 0.31, "charge": -0.7, "hydrogen_bonds_accepted": 0, "angle_from_the_leaving_atom": 94}, {"atoms": "Sc6–F8", "group": "F", "length_ang": 1.914, "bond_order": 0.68, "charge": -0.61, "hydrogen_bonds_accepted": 0, "angle_from_the_leaving_atom": 105}, {"atoms": "Sc6–F9", "group": "F", "length_ang": 1.936, "bond_order": 0.63, "charge": -0.63, "hydrogen_bonds_accepted": 0, "angle_from_the_leaving_atom": 147}, {"atoms": "Sc6–Cl10", "group": "Cl", "length_ang": 3.193, "bond_order": 0.19, "charge": -0.68, "hydrogen_bonds_accepted": 2, "angle_from_the_leaving_atom": 78}, {"atoms": "Sc6–O12", "group": "OH₂", "length_ang": 2.172, "bond_order": 0.37, "charge": -0.73, "hydrogen_bonds_accepted": 0, "angle_from_the_leaving_atom": 84}]}, {"point": "intermediate 1", "what": "an intermediate with the bond whole, and a new group other than water on the metal", "molecules": "Sc₂H₁₄NO₇ClF₂", "free_energy_at_25_C_kJ_per_mol": {"ωB97M-V": -144.4, "PBE0-D3(BJ)": -108.1, "r²SCAN-D4": -123.3, "LC-ωPBE-D3(BJ)": -128.2, "ωB97M-V in C-PCM": -176.3}, "energy_without_thermal_terms_by_ωB97M-V_kJ_per_mol": -206.4, "centre": "Sc6", "centre's_charge": 1.31, "centre's_neighbours": [{"atoms": "Sc6–N5", "group": "NH₂(Sc), which leaves", "length_ang": 2.189, "bond_order": 0.48, "charge": -1.0, "hydrogen_bonds_accepted": 0}, {"atoms": "Sc6–F8", "group": "F", "length_ang": 1.992, "bond_order": 0.5, "charge": -0.61, "hydrogen_bonds_accepted": 1, "angle_from_the_leaving_atom": 94}, {"atoms": "Sc6–F9", "group": "F", "length_ang": 1.942, "bond_order": 0.63, "charge": -0.63, "hydrogen_bonds_accepted": 0, "angle_from_the_leaving_atom": 96}, {"atoms": "Sc6–Cl10", "group": "Cl", "length_ang": 2.524, "bond_order": 0.6, "charge": -0.62, "hydrogen_bonds_accepted": 0, "angle_from_the_leaving_atom": 96}, {"atoms": "Sc6–O11", "group": "OH₂", "length_ang": 2.29, "bond_order": 0.27, "charge": -0.71, "hydrogen_bonds_accepted": 0, "angle_from_the_leaving_atom": 173}, {"atoms": "Sc6–O13", "group": "OH₂", "length_ang": 2.237, "bond_order": 0.29, "charge": -0.76, "hydrogen_bonds_accepted": 0, "angle_from_the_leaving_atom": 90}]}, {"point": "saddle 2", "what": "Between the two ends of its descents, Sc6–N5 breaks and H23 moves from O11 to N5.", "unstable_mode_per_cm": "179i", "that_mode_mostly_changes": ["N5–H23", "N5–Sc6"], "free_energy_at_25_C_kJ_per_mol": {"ωB97M-V": -84.9, "PBE0-D3(BJ)": -58.3, "r²SCAN-D4": -76.7, "LC-ωPBE-D3(BJ)": -72.4, "ωB97M-V in C-PCM": -113.9}, "energy_without_thermal_terms_by_ωB97M-V_kJ_per_mol": -148.7, "centre": "Sc6", "centre's_charge": 1.35, "centre's_neighbours": [{"atoms": "Sc6–N5", "group": "NH₂(Sc), which leaves", "length_ang": 2.862, "bond_order": 0.12, "charge": -1.01, "hydrogen_bonds_accepted": 1}, {"atoms": "Sc6–O7", "group": "OH₂", "length_ang": 2.173, "bond_order": 0.34, "charge": -0.75, "hydrogen_bonds_accepted": 0, "angle_from_the_leaving_atom": 88}, {"atoms": "Sc6–F8", "group": "F", "length_ang": 1.955, "bond_order": 0.56, "charge": -0.6, "hydrogen_bonds_accepted": 1, "angle_from_the_leaving_atom": 79}, {"atoms": "Sc6–F9", "group": "F", "length_ang": 1.901, "bond_order": 0.72, "charge": -0.58, "hydrogen_bonds_accepted": 0, "angle_from_the_leaving_atom": 173}, {"atoms": "Sc6–Cl10", "group": "Cl", "length_ang": 2.465, "bond_order": 0.7, "charge": -0.57, "hydrogen_bonds_accepted": 0, "angle_from_the_leaving_atom": 86}, {"atoms": "Sc6–O11", "group": "OH₂", "length_ang": 2.184, "bond_order": 0.32, "charge": -0.77, "hydrogen_bonds_accepted": 0, "angle_from_the_leaving_atom": 61}], "other_changing_bonds": [{"atoms": "N5–H23", "length_ang": 1.603, "bond_order": 0.2}, {"atoms": "O11–H23", "length_ang": 1.046, "bond_order": 0.62}]}, {"point": "the products' complex", "molecules": "ScH₆O₃ClF₂ + ScH₈NO₄", "free_energy_at_25_C_kJ_per_mol": {"ωB97M-V": -193.3, "PBE0-D3(BJ)": -166.9, "r²SCAN-D4": -182.2, "LC-ωPBE-D3(BJ)": -182.7, "ωB97M-V in C-PCM": -227.6}, "energy_without_thermal_terms_by_ωB97M-V_kJ_per_mol": -255.8, "centre": "Sc6", "centre's_charge": 1.32, "centre's_neighbours": [{"atoms": "Sc6–N5", "group": "NH₃(Sc), which leaves", "length_ang": 6.286, "bond_order": 0, "charge": -0.81, "hydrogen_bonds_accepted": 0}, {"atoms": "Sc6–O7", "group": "OH₂", "length_ang": 2.248, "bond_order": 0.29, "charge": -0.71, "hydrogen_bonds_accepted": 0}, {"atoms": "Sc6–F8", "group": "F", "length_ang": 1.965, "bond_order": 0.56, "charge": -0.58, "hydrogen_bonds_accepted": 1}, {"atoms": "Sc6–F9", "group": "F", "length_ang": 1.932, "bond_order": 0.65, "charge": -0.62, "hydrogen_bonds_accepted": 0}, {"atoms": "Sc6–Cl10", "group": "Cl", "length_ang": 2.486, "bond_order": 0.67, "charge": -0.59, "hydrogen_bonds_accepted": 0}, {"atoms": "Sc6–O11", "group": "OH₂", "length_ang": 2.202, "bond_order": 0.32, "charge": -0.76, "hydrogen_bonds_accepted": 0}, {"atoms": "Sc6–O13", "group": "OH₂", "length_ang": 2.173, "bond_order": 0.35, "charge": -0.73, "hydrogen_bonds_accepted": 0}]}], "barrier": {"at_25_C_kJ_per_mol": {"ωB97M-V": 59.5, "PBE0-D3(BJ)": 50.1, "r²SCAN-D4": 46.7, "LC-ωPBE-D3(BJ)": 55.8, "ωB97M-V in C-PCM": 62.4}, "range_over_the_methods_kJ_per_mol": 15.7, "that_range_as_percent_of_ωB97M-V's_barrier": 26, "by_ωB97M-V_it_runs": "from intermediate 1 to saddle 2", "its_parts_by_ωB97M-V_kJ_per_mol": {"energy_in_a_vacuum": 57.9, "the_continuum": -0.2, "zero_point_energy": -3.2, "thermal_enthalpy": -4.2, "minus_T_times_entropy": 9.2}, "the_same_rise_by_the_structures'_B3LYP-D4_kJ_per_mol": 54.7, "the_same_rise_in_repeats_kJ_per_mol": {"ωB97M-V/def2-QZVPPD": 60.1, "ωB97M-V by Psi4": 59.2}}, "rates": [{"celsius": 25, "barrier_by_ωB97M-V_kJ_per_mol": 59.5, "log10_of_the_rate_per_second_with_1_mol_per_L_of_etchant_with_its_parts_together": {"ωB97M-V": 2.4, "PBE0-D3(BJ)": 4.0, "r²SCAN-D4": 4.6, "LC-ωPBE-D3(BJ)": 3.0, "ωB97M-V in C-PCM": 1.9}}, {"celsius": 80, "barrier_by_ωB97M-V_kJ_per_mol": 61.2, "log10_of_the_rate_per_second_with_1_mol_per_L_of_etchant_with_its_parts_together": {"ωB97M-V": 3.8, "PBE0-D3(BJ)": 5.2, "r²SCAN-D4": 5.7, "LC-ωPBE-D3(BJ)": 4.4, "ωB97M-V in C-PCM": 3.4}}], "net_reaction": {"about": "That bond's reaction with the neutral reagent, between separate molecules in the continuum with no explicit water, each at 1 mol/L but for water, which is pure. The form of [OH][Sc]([OH])(<-[OH2])[NH][Sc](<-[OH2])([F])[F] that is used has NH₂(Sc)(Sc) and OH(Sc) in place of the named form's NH(Sc)(Sc) and OH₂(Sc), since none was found that is clearly lower by ωB97M-V. The form of [NH2][Sc]([OH])([OH])<-[OH2] that is used has NH₃(Sc) and OH(Sc) in place of the named form's NH₂(Sc) and OH₂(Sc), since none was found that is clearly lower by ωB97M-V. Against eight measured equilibria, ωB97M-V's net reactions are 28 kJ/mol (109%) too favourable for the four in which HF replaces a borate's OH, and 6 (47%) off on average for the rest.", "smiles": "Cl + [OH][Sc]([OH])(<-[OH2])[NH][Sc](<-[OH2])([F])[F] >> [NH2][Sc]([OH])([OH])<-[OH2] + [OH2]->[Sc]([F])([F])[Cl]", "free_energy_at_25_C_kJ_per_mol": {"ωB97M-V": -107.9, "PBE0-D3(BJ)": -103.9, "r²SCAN-D4": -107.5, "LC-ωPBE-D3(BJ)": -103.9, "CCSD(T)": -109.0, "ωB97M-V in C-PCM": -99.5}, "energy_without_thermal_terms_by_ωB97M-V_kJ_per_mol": -99.0}, "starts_in_the_search": 11098, "series": ["MF₂(H₂O)–NHM(OH)₂(H₂O), in which what changes is the element M", "ScF₂(H₂O)–NHSc(OH)₂(H₂O) with each etchant"], "structures_ang": {"the separate cluster": ["O -0.539 1.293 -2.183", "Sc 0.206 -0.291 -1.379", "O 0.479 -1.817 -2.525", "O 1.953 0.216 -0.275", "N -1.124 -0.804 0.246", "Sc -0.887 0.396 2.017", "O 1.046 0.877 2.007", "F -1.377 -0.634 3.559", "F -2.022 1.917 1.810", "H -0.835 1.536 -3.070", "H 0.369 -1.975 -3.472", "H 2.707 -0.392 -0.223", "H 1.711 0.511 0.684", "H -0.991 -1.793 0.490", "H -2.097 -0.730 -0.074", "H 1.401 1.692 2.391"], "the reactants' complex": ["O 0.183 1.940 3.445", "Sc -0.193 0.778 1.933", "O -1.659 -0.578 1.772", "O 1.102 -0.887 2.629", "N 1.159 0.802 0.224", "Sc 0.965 -0.908 -1.148", "O 0.254 0.519 -2.716", "F 1.325 -2.153 0.338", "F 2.710 -0.862 -1.968", "Cl -2.563 1.495 -1.951", "O -1.218 -1.109 -0.755", "O -1.485 2.191 0.858", "O 0.466 -2.577 -2.579", "H -0.165 1.946 4.347", "H -0.629 0.946 -2.561", "H 1.965 -0.656 3.007", "H 1.282 -1.490 1.861", "H 1.056 1.671 -0.308", "H 2.128 0.803 0.562", "H 0.858 1.233 -2.974", "H -1.775 -0.425 -1.193", "H -1.683 -1.358 2.345", "H -1.448 -1.016 0.226", "H -1.238 3.129 0.838", "H -1.834 1.977 -0.049", "H -0.467 -2.790 -2.740", "H 0.905 -2.620 -3.445"], "saddle 1": ["O 2.631 0.816 -1.660", "Sc 1.186 0.853 -0.345", "O -0.164 1.178 1.483", "O 2.098 -0.639 1.097", "N 0.039 -0.916 -0.972", "Sc -2.039 -1.254 -0.359", "O -1.715 -3.405 0.119", "F -2.919 -1.894 -1.933", "F -3.403 -0.973 0.986", "Cl -0.463 -1.796 2.365", "O -0.141 2.132 -1.194", "O -2.302 0.818 -0.951", "O 2.408 2.339 0.847", "H 3.453 1.317 -1.746", "H -1.117 -3.463 0.891", "H 1.413 -1.148 1.599", "H 2.703 -0.280 1.766", "H -0.006 -0.859 -1.997", "H 0.583 -1.765 -0.784", "H 1.966 2.880 1.520", "H 0.022 2.453 -2.092", "H -0.382 0.325 1.928", "H -1.365 -4.005 -0.560", "H -1.476 1.421 -1.088", "H -3.003 1.356 -0.554", "H 3.014 2.934 0.378", "H -1.020 1.574 1.257"], "intermediate 1": ["O -2.094 -0.361 2.364", "Sc -1.432 -0.395 0.511", "O -1.122 -0.157 -1.707", "O -0.245 -2.020 0.611", "N 0.165 1.112 0.642", "Sc 2.139 0.929 -0.288", "O -3.121 -1.705 -0.301", "F 1.400 0.291 -2.025", "F 2.267 2.786 -0.845", "Cl 3.447 1.239 1.848", "O 4.185 0.475 -1.211", "O -2.994 1.195 0.031", "O 2.176 -1.238 0.263", "H -2.793 0.180 2.754", "H -4.029 -1.385 -0.175", "H -1.457 -0.866 -2.277", "H -0.345 -2.679 1.313", "H -0.230 1.999 0.310", "H 0.327 1.266 1.644", "H -3.127 -2.631 -0.011", "H 4.966 0.870 -0.791", "H -0.166 -0.019 -1.948", "H 4.293 0.626 -2.164", "H -3.262 1.808 0.733", "H -2.879 1.736 -0.767", "H 2.692 -1.435 1.059", "H 1.240 -1.617 0.428"], "saddle 2": ["O 1.212 1.021 1.182", "Sc -0.710 0.970 0.531", "O -0.578 3.245 0.291", "O -0.024 1.120 -1.620", "N -0.899 -1.130 0.071", "Sc 1.494 -2.344 -0.924", "O 2.598 -0.725 0.014", "F 1.048 -1.150 -2.407", "F 3.143 -3.180 -1.366", "Cl 0.041 -4.203 -1.639", "O 0.897 -2.700 1.146", "O -1.619 0.962 2.277", "O -2.714 1.469 -0.448", "H 1.425 1.113 2.121", "H 3.241 -0.268 -0.549", "H 0.521 1.883 -1.866", "H 0.419 0.321 -2.000", "H -1.130 -1.322 -0.909", "H -1.692 -1.531 0.583", "H 2.060 0.012 0.519", "H 1.434 -2.257 1.822", "H -1.406 3.751 0.291", "H 0.108 -2.055 0.908", "H -2.561 0.902 2.480", "H 0.016 3.710 0.902", "H -2.812 1.264 -1.391", "H -3.513 1.122 -0.020"], "the products' complex": ["O -1.598 -0.327 1.362", "Sc -1.140 -1.763 0.041", "O -1.621 -3.667 0.215", "O -0.111 -1.081 -1.549", "N -3.105 -1.435 -1.120", "Sc 1.974 1.766 0.743", "O 1.620 3.593 -0.518", "F 1.948 0.098 1.782", "F 2.193 2.991 2.222", "Cl 4.381 1.686 0.122", "O 1.641 0.746 -1.179", "O 0.750 -2.102 1.139", "O -0.193 1.760 0.896", "H -1.746 -0.468 2.307", "H -3.928 -1.673 -0.559", "H -0.471 -1.047 -2.446", "H 1.147 3.509 -1.361", "H -3.158 -2.008 -1.967", "H -3.229 -0.463 -1.419", "H 1.298 4.412 -0.108", "H 2.430 0.485 -1.677", "H -1.190 -4.281 0.826", "H 0.934 0.016 -1.338", "H 1.257 -1.283 1.392", "H 1.395 -2.728 0.774", "H -0.715 2.330 0.312", "H -0.764 0.932 1.105"]}, "run_times": ["search by a learned potential (OrbMol-v2) plus a model of solvation (27 atoms): 588 s on 32 vCPUs (AMD EPYC).", "convergence of saddles, with the descents to their ends, by B3LYP-D4 in C-PCM water, in PySCF, 4 runs (27 atoms): 636 to 1,090 s each on 16 vCPUs (AMD EPYC).", "relaxation of the lowest candidates by B3LYP-D4 in C-PCM water, in PySCF, 4 runs (27 atoms): 591 to 886 s each on 16 vCPUs (AMD EPYC, Intel Xeon).", "search by a learned potential (OrbMol-v2) plus a model of solvation, 11 runs (11 to 27 atoms): 44 to 1,046 s each on 16 vCPUs (AMD EPYC, Intel Xeon).", "vibrations by B3LYP-D4 in C-PCM water, in PySCF, 6 runs (27 atoms): 732 to 1,213 s each on 32 vCPUs (AMD EPYC, Intel Xeon).", "def2-TZVPD single points in PySCF, in four functionals in SMD water, and in ωB97M-V also in C-PCM and a vacuum, 8 runs (27 atoms): 725 to 1,130 s each on 8 vCPUs (AMD EPYC, Intel Xeon).", "relaxation of the lowest candidates by B3LYP-D4 in C-PCM water, in PySCF (16 atoms): 419 s on 8 vCPUs (AMD EPYC).", "vibrations by B3LYP-D4 in C-PCM water, in PySCF (16 atoms): 328 s on 16 vCPUs (AMD EPYC).", "relaxation of the lowest candidates by B3LYP-D4 in C-PCM water, in PySCF, 4 runs (2 to 11 atoms): 16 to 324 s each on 4 vCPUs (AMD EPYC).", "vibrations by B3LYP-D4 in C-PCM water, in PySCF, 4 runs (2 to 11 atoms): 7 to 174 s each on 4 vCPUs (AMD EPYC).", "search by a learned potential (OrbMol-v2) plus a model of solvation, 2 runs (2 to 7 atoms): 9 to 92 s each on 4 vCPUs (AMD EPYC).", "ωB97M-V/def2-QZVPPD single point in SMD water, in PySCF, 5 runs (27 atoms): 395 to 535 s each on 16 vCPUs (AMD EPYC, Intel Xeon).", "def2-TZVPD single points in PySCF, in four functionals in SMD water, and in ωB97M-V also in C-PCM and a vacuum, 5 runs (2 to 16 atoms): 9 to 558 s each on 4 vCPUs (AMD EPYC).", "ωB97M-V/def2-QZVPPD single point in SMD water, in PySCF (16 atoms): 261 s on 8 vCPUs (AMD EPYC).", "ωB97M-V/def2-QZVPPD single point in SMD water, in PySCF (11 atoms): 63 s on 4 vCPUs (Intel Xeon)."]}